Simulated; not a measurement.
{"step": "MoF2* → MoF* + F*", "covered_by": "O*, 7 in the cell, or 6.2 a nm²", "face": "Mo(110)", "about": "Part of a network of reactions for the thermal atomic layer deposition of Mo on itself. The slab was cut from the crystal at rev-vdW-DF2's lattice (a = 3.149 Å), and is 6.7 Å thick, with its lowest 50% of atoms held. In rev-vdW-DF2's tests of this slab with Cl, CO and an adatom, a finer k-mesh than the energies' moved an energy of adsorption by up to 0.03 eV (1.5%), a wider cell (where the site was the same) by 0.02 eV (0.8%), and more held layers by 0.02 eV (0.9%), where the percentages are of those energies' mean size. ", "method": "Plane-wave PAW DFT in our DFT code. rev-vdW-DF2 made the structures and vibrations, from starts that learned potentials proposed, and r²SCAN+rVV10, optB88-vdW and RPBE are single points on those structures. optB88-vdW is close kin to rev-vdW-DF2, so their agreement shows little. RPBE has no dispersion, so it binds large fragments too weakly, to the slab and to each other. A star marks what is adsorbed. Energies are electronic, with no zero-point energy unless they say so. PET-MAD ran with D3 dispersion. The slab is Mo64, with its lowest 32 atoms held, in a cell of 1.12 nm² by 22.5 Å, with a dipole correction. Its k-mesh is 2×2 shifted for structures and 3×3 for energies, which are extrapolated from a Gaussian smearing of 0.2 eV. Each energy had a search for lower electronic states. rev-vdW-DF2's also tested for a magnet, and the other methods have spin only where it found one. In a bond or a structure the slab's atoms are marked (s) and the layer's (l), and z is from the slab's highest atom under the layer alone. Atoms count as bonded within 1.22 times the sum of their covalent radii plus 0.1 Å, and hollows of different stacking aren't told apart. Wavenumbers are with the slab held still, so by the reduced mass the stretch of a bond to one of its atoms is too low, by up to about half where that atom is much the lighter. The layer is held still too, so the stretch of a heavy atom's bond to one of its light atoms can be several times too low. The layer's copies are spectators, and whatever the equation names is added to them. Every structure has that same count, which stay whole on the slab but are arranged anew, and its energy is taken against the layer alone, as its own search arranged it, which needn't be the lowest way. What is added can squeeze the spectators into the rest of a small cell, which can cost more than on a wide face at this coverage. Only a metal atom that is added, bare or in a complex, may bond to spectators, and not if one of its ligands is their like. Any other bond to one counts as another species, and so as another step. Whether such a layer would form, or last at a process's temperature, isn't tested here. Each reactant and product is at its lowest found, in a cell of its own with the whole layer.", "the_layer_alone_in_rev-vdW-DF2": {"copies_by_their_bonds": {"O to 3 Mo": 7}}, "search": "The learned potential PET-MAD began 18 scans and 40 guesses with the bonds half made, tried tops in 64 further arrangements of the spectators, and refined the lowest. DFT tried 2 of its lowest paths, and a lower one may exist. Moves between sites, of the spectators too, are taken to be faster than the step.", "known_errors": ["Against 15 barriers of small molecules on Ru, Rh, Ir and NiAl, derived from measurements (three are those of functionals that match molecular beams, one of them RPBE), the mean absolute error was 0.41 eV (46% of the mean size) in rev-vdW-DF2, 0.50 (55%) in r²SCAN+rVV10, 0.35 (39%) in optB88-vdW and 0.16 (18%) in RPBE. On average rev-vdW-DF2 put the 7 from the gas 0.56 eV (77%) too low, the 5 splittings on the surface 0.29 eV (31%) too low and the 3 recombinations 0.28 eV (22%) too high. In rev-vdW-DF2, 29 differences between them of over 0.2 eV (0.87 on average) were 58% off, and 86% had the right sign. So rev-vdW-DF2 missed our pass mark (0.2 eV and 25%, with differences under 50% off and 85% right in sign). RPBE met it. Trends between faces are barely tested. No measured case had a halogen, a precursor or a large ligand, or was on Mo or a silicide.", "In all 26 whole reactions that were checked against tabulated enthalpies (of metal halides, carbonyls and RuO₄), all four methods put the way from the gaseous precursor to the film too far uphill, by a mean 1.6 to 1.9 eV a molecule (47% to 57% of the mean size). Their spread doesn't show this error, and how it's shared among the steps is unknown.", "That check is of clean faces. Among spectators only two values were checked, water's binding among O on Ru and CO's barrier to burning among O on Rh (with 0.44 of a layer, against the measured 0.5), and the mean absolute error was 0.18 eV (20% of the mean size) in rev-vdW-DF2, 0.33 (37%) in r²SCAN+rVV10, 0.18 (21%) in optB88-vdW and 0.27 (30%) in RPBE. These are too few for a pass.", "A lower arrangement may exist. A fragment that is no step's reactant has seldom had such a start.", "Of 161 random states and tops on covered faces, a search twice as long from another seed found one lower by over 0.1 eV for 29 (18%), by 1.12 eV at most, and only a higher one for 25. It found one for 1 of the 2 that had none.", "In 14 random cases with no spin in the narrower cells, VASP's r²SCAN+rVV10 gave the saddles' heights over their two ends within 0.008 eV of this program's on average (1.0% of their mean size), and 0.04 eV at worst."], "outcome": "The top is a saddle that was converged on DFT's forces, with a negative curvature along its mode. DFT relaxations from its two sides gave the structures before and after it. Those could stop at 0.05 eV/Å, so either may be a shelf and no true minimum.", "top_above_the_reactants_eV": {"covered": {"rev-vdW-DF2": 0.49, "r²SCAN+rVV10": 0.53, "optB88-vdW": 0.49, "RPBE": 0.34, "range": "0.19 eV, 41% of their mean size (0.04 eV without RPBE)"}, "clean": {"rev-vdW-DF2": 0.93, "r²SCAN+rVV10": 0.94, "optB88-vdW": 0.93, "RPBE": 0.79}}, "top_above_the_products_eV": {"covered": {"rev-vdW-DF2": 0.46, "r²SCAN+rVV10": 0.55, "optB88-vdW": 0.46, "RPBE": 0.28, "range": "0.27 eV, 62% of their mean size (0.09 eV without RPBE)"}, "clean": {"rev-vdW-DF2": 0.63, "r²SCAN+rVV10": 0.69, "optB88-vdW": 0.63, "RPBE": 0.65}}, "reaction_energy_eV": {"covered": {"rev-vdW-DF2": 0.03, "r²SCAN+rVV10": -0.02, "optB88-vdW": 0.03, "RPBE": 0.06, "range": "0.08 eV, of values near zero (0.05 eV without RPBE)", "signs": "too near zero to tell"}, "clean": {"rev-vdW-DF2": 0.3, "r²SCAN+rVV10": 0.25, "optB88-vdW": 0.3, "RPBE": 0.15}}, "rise_of_the_top_from_the_clean_face_eV": {"rev-vdW-DF2": 0.53, "r²SCAN+rVV10": 0.61, "optB88-vdW": 0.6, "RPBE": 0.58, "range": "0.08 eV, 14% of their mean size (0.08 eV without RPBE)", "signs": "agree"}, "rates": {"about": "By transition-state theory, at kT/h over the highest in free energy of the top and the two sides, with no tunnelling, diffusion or count of equivalent paths. Where two fragments meet, a constant is per site, and is to be multiplied by both coverages. The adsorbate's atoms vibrate harmonically on a rigid slab, with imaginary modes and those under 50 cm⁻¹ raised to that, which understates the entropy of what is loosely bound. They leave out the layer's own vibrations and the entropy of its arrangements.", "°C": [200, 300, 400], "forward": {"rev-vdW-DF2_zero_point_change_to_the_top_eV": -0.02, "rev-vdW-DF2_prefactor_over_the_top_at_300_°C_per_s": "1.2e+13", "log10_rate_constant_per_s": {"rev-vdW-DF2": [7.9, 8.9, 9.5], "r²SCAN+rVV10": [7.5, 8.5, 9.2], "optB88-vdW": [8.0, 8.9, 9.5], "RPBE": [9.6, 10.2, 10.6], "range": [2.1, 1.7, 1.4], "range_without_RPBE": [0.5, 0.4, 0.3]}}, "backward": {"rev-vdW-DF2_zero_point_change_to_the_top_eV": -0.01, "rev-vdW-DF2_prefactor_over_the_top_at_300_°C_per_s": "5.5e+12", "log10_rate_constant_per_s": {"rev-vdW-DF2": [8.0, 8.8, 9.4], "r²SCAN+rVV10": [7.0, 8.0, 8.7], "optB88-vdW": [8.0, 8.8, 9.4], "RPBE": [9.9, 10.4, 10.8], "range": [2.9, 2.4, 2.1], "range_without_RPBE": [1.0, 0.8, 0.7]}}}, "in_rev-vdW-DF2": {"apart": {"MoF2*": "Mo to 4 Mo; F to 1 Mo (×2)", "MoF*": "Mo to 4 Mo; Mo to a spectator's O", "F*": "F to 3 Mo"}, "along_the_path": {"before": {"eV_against_the_top_on_the_structures_mesh": -0.35, "parting_Mo1–F3_Å": 2.03, "bonded": "Mo to 4 Mo; F to 1 Mo; Mo to a spectator's O"}, "top": {"eV_against_the_top_on_the_structures_mesh": 0.0, "parting_Mo1–F3_Å": 2.64, "bonded": "Mo to 4 Mo; F to 1 Mo; Mo to a spectator's O"}, "after": {"eV_against_the_top_on_the_structures_mesh": -0.56, "parting_Mo1–F3_Å": 3.51, "bonded": "Mo to 4 Mo; F to 2 Mo; Mo to a spectator's O"}}, "at_the_top": {"bonds_to_the_slab_Å": {"Mo1–Mo(s)": [2.46, 2.65, 2.86, 2.95], "F3–Mo(s)": [2.0]}, "own_bonds_Å": {"Mo1–F2": 1.87}, "bader_charge_e": -0.29, "bader_charges_e": {"Mo1": 0.99, "F2": -0.61, "F3": -0.68}, "work_function_eV": {"the_layer_alone": 5.21, "with_it": 5.72}, "wavenumbers_cm-1": "157i 71 85 115 158 199 208 452 635", "to_the_nearest_spectators_Å": ["Mo1–O(l) 2.01", "F3–O(l) 3.53", "F3–O(l) 3.89"], "structure_Å": "Mo1 0.00 0.00 1.85; F2 -0.86 -0.51 3.44; F3 -2.08 1.63 2.00; Mo(s) -0.98 -1.17 -0.08; Mo(s) -1.89 1.35 0.03; Mo(s) 1.78 -1.23 -0.01; Mo(s) 0.82 1.50 -0.17; O(l) 1.89 0.42 1.30; O(l) -1.32 4.97 1.13; O(l) -4.01 4.89 1.12"}}, "run_times": ["a search for a fragment's layers with the learned potential PET-MAD (89 atoms): 1,288 s on 16 vCPUs (AMD EPYC).", "anneals by molecular dynamics, and relaxations with a learned potential, and not DFT (71 atoms): 128 s on one shared H100.", "relaxations with a learned potential, and not DFT (71 atoms): 1 s on one shared H100.", "rev-vdW-DF2 relaxation of a slab in our DFT code, 5 runs (71 atoms): 40 to 61 s each on 16 vCPUs (AMD EPYC).", "rev-vdW-DF2 single point on a slab in our DFT code, with a search for lower electronic states, 3 runs (71 to 74 atoms): 17 to 879 s each on 16 vCPUs (AMD EPYC, Intel Xeon).", "a search for a fragment's poses with the learned potential PET-MAD (67 atoms): 107 s on 16 vCPUs (AMD EPYC).", "a search for a step's saddles with the learned potential PET-MAD, 2 runs (67 to 74 atoms): 517 to 741 s each on 16 vCPUs (AMD EPYC).", "a search for a fragment's poses among spectators with the learned potential PET-MAD (74 atoms): 361 s on 16 vCPUs (Intel Xeon).", "rev-vdW-DF2 search for a saddle and its ends in our DFT code, with the learned potential PET-MAD choosing the steps (74 atoms): 1,415 s on 16 vCPUs (Intel Xeon).", "r²SCAN+rVV10 single point on a slab in our DFT code, with a search for lower electronic states, 2 runs (71 to 74 atoms): 104 to 115 s each on 16 vCPUs (AMD EPYC).", "optB88-vdW single point on a slab in our DFT code, with a search for lower electronic states, 2 runs (71 to 74 atoms): 49 to 81 s each on 16 vCPUs (AMD EPYC).", "RPBE single point on a slab in our DFT code, with a search for lower electronic states, 2 runs (71 to 74 atoms): 34 to 54 s each on 16 vCPUs (AMD EPYC).", "rev-vdW-DF2 force constants of an adsorbate by finite differences in our DFT code (74 atoms): 274 s on 16 vCPUs (AMD EPYC)."]}